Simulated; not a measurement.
{"formula": "TiSi2", "space_group": "Fddd", "property": "pair of antisites", "of": {"defect": "Si and Ti on each other's sites", "charge": 0}, "method": {"name": "r²SCAN supercell, relaxed in a fixed cell", "program": "dft", "known_error": "It wasn't checked against measurement; in seven tests a larger cell changed it by up to 0.34 eV, and may change it by more where the two atoms aren't neighbours or leave their sites."}, "notes": ["Two nearby atoms of unlike elements, from among Si and Ti, were exchanged in a supercell of 48 atoms that repeats every 9.5 Å, and all atoms were relaxed in the fixed cell.", "The remaining notes are on the crystal's structure and ground state.", "A real form can lie above another if it is made at high pressure or temperature. DFT can also misrank two forms, as r²SCAN puts rutile above anatase, and hcp Co above bcc."], "structure": {"origin_choice": 2, "cell": {"a": 4.779, "b": 8.24, "c": 8.514}, "sites": [["Ti", "8a", 0.125, 0.125, 0.125], ["Si", "16f", 0.125, 0.4624, 0.125]], "relaxed_in": "r²SCAN", "starting_structure": "a measured one from the Crystallography Open Database"}, "values": {"energy_to_exchange_two_nearby_atoms_eV": 4.02}, "ground_state": {"method": "r²SCAN", "program": "dft", "energy_above_hull_meV_per_atom": 23, "magnetic_order": "none"}, "notes_on_the_results": {"notes": ["The cheapest pair is Si–Ti (2.54 Å), whose exchange takes 4.02 eV.", "The mean distance to the atoms that were nearest to each site goes from 2.66 to 2.81 Å with Ti on Si's site and from 2.67 to 2.77 Å with Si on Ti's site. The distances that shorten by 0.4 Å or more, to under 3.6 Å, are 2 Si–Ti from 3.19 to 2.66 Å. One Ti atom moves by 0.8 Å.", "A learned potential (PET-OMat) gave DFT its first guesses, and found no other low minimum by pushing the atoms around this pair, leaving aside any in which it goes back. Also relaxed: Si–Ti (2.78 Å), 0.21 eV higher; Si–Ti (2.74 Å), 0.44 eV higher.", "The remaining notes are on the crystal's structure and ground state.", "The crystal lies 23 meV per atom above another structure of this formula, one from the Materials Project in space group Cmcm."]}, "run_times": {"this_property": ["The learned potential PET-OMat, relaxations of a supercell with an antisite pair (48 atoms, 3 defect positions): 26 s on 16 vCPUs (AMD EPYC).", "r²SCAN relaxation in a fixed cell, 4 runs (48 atoms, 3×3×3 k-mesh): from 2.7 min (4 steps) to 3.5 min (6 steps) on 16 vCPUs, summing to 13 min.", "r²SCAN single point, 7 runs (48 atoms): from 96 s (3×3×3 k-mesh, spin-polarised) to 6.2 min (6×6×6 k-mesh) on 16 vCPUs, summing to 21 min.", "r²SCAN single point, 2 runs (6 atoms): 4 s (6×6×6 k-mesh) and 16 s (12×12×12 k-mesh) on 4 vCPUs (Intel Xeon).", "Together these used 9.2 vCPU-hours.", "Its runs, timed or not, include those on the perfect crystal."]}}